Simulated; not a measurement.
{"formula": "LaNiZn2Ga", "space_group": "Imm2", "property": "plasma frequency and Fermi velocity", "method": {"name": "r²SCAN", "program": "The DFT code and BoltzTraP2 26.3.1", "known_error": "In our tests on 28 metals, its plasma frequencies missed the measured ones by 13% in the median and were mostly too high, most of all in the magnets Fe and FeSn, at 1.7 and 2.6 times the measured."}, "notes": ["BoltzTraP2 interpolated the bands from 363 irreducible k-points. The sums over the Fermi surface are at 300 K, without spin–orbit coupling. The plasma frequency is Drude's, unscreened. All electrons are taken to have one mean free path λ, which isn't calculated. Correlations that make electrons heavier are left out."], "values": {"plasma_frequency_eV": 4.64, "rms_fermi_velocity_1e5_m_per_s": 4.39, "resistivity_times_mean_free_path_1e-16_ohm_m2": 10.9, "lowest_plasma_frequency_eV": 3.52, "highest_plasma_frequency_eV": 5.19, "resistivity_times_mean_free_path_along_best_axis_1e-16_ohm_m2": 8.93, "resistivity_times_mean_free_path_along_worst_axis_1e-16_ohm_m2": 19.3}, "structure": {"cell": {"a": 4.211, "b": 4.252, "c": 10.277}, "sites": [["La", "2a", 0, 0, 0], ["Ni", "2a", 0, 0, 0.379], ["Zn", "2a", 0, 0, 0.6139], ["Zn", "2b", 0, 0.5, 0.2588], ["Ga", "2b", 0, 0.5, 0.7602]], "relaxed_in": "r²SCAN", "starting_structure": "a calculated one from the Alexandria database"}, "ground_state": {"method": "r²SCAN", "program": "dft", "energy_above_hull_meV_per_atom": 67, "magnetic_order": "none"}, "notes_on_the_results": {"notes": ["The plasma frequency is 5.19 eV along a, 5.04 along b and 3.52 along c, with a root mean square of 4.64. On their own k-mesh, these sums have 0.79 states per eV and atom at the Fermi level.", "The resistivity times λ is 8.93 × 10⁻¹⁶ Ω m² along b, 8.94 along a and 19.3 along c, with a harmonic mean of 10.9."]}, "run_times": {"this_property": ["r²SCAN single point with band energies, 3 runs (5 atoms, 480 k-points): from 18 s (bands at 152 k-points) to 32 s (bands at 320 k-points) on 4 vCPUs (AMD EPYC), summing to 74 s.", "BoltzTraP2, band interpolation and Boltzmann transport, 2 runs (5 atoms, 5 bands): 5 s (152 irreducible k-points) and 5 s (363 irreducible k-points) on 4 vCPUs (AMD EPYC).", "Together these used 5.6 vCPU-minutes."]}}